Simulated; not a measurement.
{"formula": "CeCo2Ga8", "space_group": "Pbam", "property": "relaxed structure and formation energy", "method": {"name": "r²SCAN", "program": "dft", "known_error": "On magnetic metals in our tests, it missed measured formation enthalpies by 0.08 eV per atom and volumes by 2% on average. Its competing phases and elements may have used any of our builds. Put on one zero, their energies agreed within 0.13 meV per atom in nine of ten, but about one magnetic run in fifty ended in another state."}, "notes": ["A learned potential took the relaxation's first steps, and DFT finished it. No distortion of lower symmetry was looked for, except any that an order of spins or orbitals brings, so the crystal may be unstable against one.", "The hull is built from a list of measured and predicted phases of these elements, in the same method. Most of those were relaxed by a learned potential and then loosely by DFT, which in a few left the potential's cell as it was.", "In our tests the cohesive energies of 22 transition metals missed by 0.4 eV per atom on average, and a compound carries its elements' errors in proportion.", "The states at the Fermi level are averaged over about 0.1 eV.", "A label such as Co1 counts that element's sites, in the structure's order.", "The formation energy is relative to fcc Ce, ferromagnetic fcc Co (lower in r²SCAN than its usual form) and α-Ga.", "Our list of phases has no other structure of this formula, so none was compared.", "r²SCAN leaves the 4f electron of trivalent Ce at the Fermi level, which can make an insulator a metal. A partly filled 4f shell has several states in r²SCAN, and a calculation can end in one that is up to 0.1 eV per atom above the lowest. r²SCAN puts the magnetic metals Cr, Fe and Co too low in energy beside many of their compounds, so one that has been made can seem unstable, most of all where that element is among its competing phases. In our tests, the formation energies of CoSb, Co₂P, Zr₂Co, HfCo₂, FeGe, FeSi and Cr₃Si lay about 0.1 to 0.2 eV per atom above measured ones, but those of Pt's alloys with Cr or Fe (CrPt₃, FePt, FePt₃ and Fe₃Pt) lay about as far below.", "r²SCAN can give a metal moments that are too large, or that the real one lacks, and can choose the wrong order.", "The moment on Ce is the spin alone, without the orbital moment, which opposes the spin and is usually larger."], "caution": "Some of these results are doubtful; see the notes after them.", "values": {"formation_energy_eV_per_atom": -0.357, "energy_above_hull_meV_per_atom": 0, "cohesive_energy_eV_per_atom": 3.64, "band_gap_eV": 0.0, "states_at_fermi_level_per_eV_per_atom": 0.29, "unenhanced_sommerfeld_coefficient_mJ_per_K2_per_mol_of_atoms": 0.69, "density_g_per_cm3": 7.72, "volume_Å3_per_atom": 15.96, "magnetic_order": "antiferromagnetic", "kind_of_order_is_decided_in_this_method": false, "net_moment_μB_per_formula_unit": 0.0, "dimensions_of_bonding": 3, "is_polar": false, "nearest_neighbours_Å": {"Co–Ga": 2.29, "Ce–Ga": 3.06}, "neighbours": {"Ce": "13 Ga at 3.06 to 3.28 Å", "Co1 and Co2": "9 Ga at 2.29 to 2.62 Å", "Ga1 and Ga3": "2 Co at 2.29 to 2.33 Å (177 to 180° apart), 8 Ga at 2.77 to 2.91 Å and 2 Ce at 3.15 to 3.28 Å [cuboctahedron]", "Ga2": "4 Co at 2.46 Å and 8 Ga (2 at 2.63, 2 at 2.64 and 4 at 2.87 Å)", "Ga4": "3 Co (1 at 2.42, 1 at 2.49 and 1 at 2.50 Å) and 10 Ga at 2.87 to 3.11 Å", "Ga5, Ga6, Ga7, Ga8 and Ga9": "2 Co at 2.52 to 2.62 Å, 8 Ga at 2.58 to 3.11 Å and 2 Ce at 3.06 to 3.20 Å"}, "shortest_distances_of_other_pairs_Å": {"Co–Co": 2.85, "Ce–Co": 3.91}, "lowest_mixture_of_other_formulas": [{"formula": "Ce2CoGa10", "space_group": "I4/mmm", "share_of_atoms": 0.591, "formation_energy_eV_per_atom": -0.458, "structure_is_by_analogy": true}, {"formula": "CoGa2", "space_group": "P4/mmm", "share_of_atoms": 0.409, "formation_energy_eV_per_atom": -0.204, "structure_is_by_analogy": true}], "energy_above_that_mixture_meV_per_atom": -2}, "structure": {"cell": {"a": 12.265, "b": 14.243, "c": 4.02}, "sites": [["Ce", "4g", 0.1557, 0.183, 0], ["Co", "4g", 0.0346, 0.5954, 0], ["Co", "4g", 0.1535, 0.9033, 0], ["Ga", "2a", 0, 0, 0], ["Ga", "2d", 0, 0.5, 0.5], ["Ga", "4g", 0.0986, 0.7465, 0], ["Ga", "4g", 0.1594, 0.4563, 0], ["Ga", "4h", 0.0233, 0.8682, 0.5], ["Ga", "4h", 0.0486, 0.32, 0.5], ["Ga", "4h", 0.1631, 0.6207, 0.5], ["Ga", "4h", 0.1708, 0.0091, 0.5], ["Ga", "4h", 0.238, 0.8252, 0.5]], "relaxed_in": "r²SCAN", "before_relaxation": {"source": "a calculated one from the Materials Project", "space_group": "Pbam", "cell": {"a": 12.42, "b": 14.287, "c": 4.076}, "sites": [["Ce", "4g", 0.1568, 0.1796, 0], ["Co", "4g", 0.035, 0.5935, 0], ["Co", "4g", 0.1541, 0.9035, 0], ["Ga", "2a", 0, 0, 0], ["Ga", "2d", 0, 0.5, 0.5], ["Ga", "4g", 0.099, 0.7455, 0], ["Ga", "4g", 0.1601, 0.4549, 0], ["Ga", "4h", 0.0225, 0.8666, 0.5], ["Ga", "4h", 0.0485, 0.3188, 0.5], ["Ga", "4h", 0.1641, 0.6213, 0.5], ["Ga", "4h", 0.1682, 0.0104, 0.5], ["Ga", "4h", 0.2388, 0.8248, 0.5]]}}, "notes_on_the_results": {"notes": ["The relaxed crystal is itself among the listed phases, one from the Materials Project, and the Materials Project or the COD lists a sample in its space group.", "The magnetic order is undecided, since the lowest states are too close to rank with confidence."]}, "run_times": {"relaxation_and_ground_state": ["The learned potential PET-OMat, first guess at the structure, which DFT may not use (44 atoms): 13 s on 4 vCPUs (Intel Xeon).", "r²SCAN single point, 7 runs (44 atoms, spin-polarised): from 3.7 min (60 k-points, light settings) to 39 min (128 k-points) on 16 vCPUs, summing to 87 min.", "r²SCAN single point, 4 runs (44 atoms, spin-polarised): from 30 min (60 k-points, light settings) to 1.8 h (128 k-points) on 32 vCPUs (Intel Xeon), summing to 4.6 h.", "r²SCAN relaxation, with its SCF unconverged (44 atoms, 81 k-points, spin-polarised): 7.6 min on 16 vCPUs (AMD EPYC).", "r²SCAN relaxation (44 atoms, 81 k-points, spin-polarised, 7 steps): 3.4 h on 32 vCPUs (Intel Xeon).", "r²SCAN single point, 11 runs: from 20 s (44 atoms, 60 k-points, light settings) to 8.7 min (88 atoms, 64 k-points, spin-polarised) on 16 vCPUs, summing to 35 min.", "r²SCAN single point, with its SCF unconverged, 2 runs (44 atoms, spin-polarised): 29 min (60 k-points, light settings) and 49 min (128 k-points) on 16 vCPUs.", "r²SCAN single point with band energies (88 atoms, 64 k-points, bands at 81 k-points, spin-polarised): 17 min on 16 vCPUs (Intel Xeon).", "Together these used 317 vCPU-hours."]}}